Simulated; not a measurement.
{"formula": "Ca8Sb5Te", "space_group": "I-4", "property": "surface energy and work function", "of": {"face": "(3 0 1)", "terminations": ["CaSb2, with 2 Ca at 0.23 Å beneath it as cut", "Ca, with Sb at 0.27 Å beneath it as cut"]}, "method": {"name": "r²SCAN+rVV10 on a slab", "program": "dft", "known_error": "In our r²SCAN tests, work functions were 0.2 eV too low on average and up to 0.7 (37 faces of 16 crystals), and five elements' mean surface energies within 21% of measurement; compounds' are untested."}, "notes": ["The surface stress is rough: in our test on one face of a metal, it went from 0.8 to 1.9 N/m with the mesh and the thickness.", "The slab's two sides differ, so its energy and stress are their means, and any pair of numbers is in the order of the terminations.", "The slab is bare and stoichiometric. A learned potential (PET-OMat) chose its cut and starting positions, from which r²SCAN+rVV10 relaxed it, with its middle held. A reconstruction may have been missed, and no other thickness was tried.", "The values leave out spin–orbit coupling."], "caution": "Some of these results are doubtful; see the notes after them.", "structure": {"cell": {"a": 9.424, "c": 9.438}, "sites": [["Ca", "8g", 0.0729, 0.1736, 0.3004], ["Ca", "8g", 0.0758, 0.3226, 0.9436], ["Sb", "2a", 0, 0, 0], ["Sb", "8g", 0.1275, 0.2511, 0.622], ["Te", "2c", 0, 0.5, 0.25]], "relaxed_in": "r²SCAN+rVV10", "starting_structure": "a calculated one from the Alexandria database", "slab": {"atoms": 56, "thickness_A": 11.9, "surface_cell": {"a": 9.42, "b": 15.65, "gamma": 72.5}}}, "values": {"mean_surface_energy_J_per_m2": 0.77, "work_function_eV": [4.15, 3.56], "mean_tensile_surface_stress_averaged_over_directions_N_per_m": 0.5, "outer_atoms_move_out_from_slab_middle_A": [{"Sb": {"least": -0.12, "greatest": 0.06}, "Ca": -0.1}, {"Ca": -0.15}]}, "ground_state": {"method": "r²SCAN+rVV10", "program": "dft", "energy_above_hull_meV_per_atom": 12, "magnetic_order": "none"}, "notes_on_the_results": {"notes": ["Relaxing forms new Sb–Sb bonds of 3.00 Å.", "It moves Sb atoms by up to 1.2 Å, so the values are of a face that has rearranged, and may no longer end as it was cut.", "The cut breaks 14.2 Ca–Sb (3.16 to 3.38 Å), 5.0 Ca–Ca (3.55 to 3.65 Å) and 2.8 Ca–Te (3.19 to 3.42 Å) bonds per nm², for the two new faces together.", "Another cut of this face gives 0.81 J/m², as the mean of its two sides.", "The remaining notes are on the crystal's structure and ground state.", "The ground state's Fermi level lies about 0.5 eV below a gap of about 1.4 eV, with 1 hole between them for every 14 atoms."]}, "run_times": {"this_property": ["The learned potential PET-OMat, first guess at the structure, which DFT may not use (14 atoms): 10 s on 4 vCPUs (AMD EPYC).", "The learned potential PET-OMat, screening and relaxations of candidate slabs, 4 runs (at most 112 atoms): from 52 s (1 face) to 4.3 min (13 faces) on 16 vCPUs, summing to 8.3 min.", "r²SCAN+rVV10 relaxation in a fixed cell, 6 runs (cell with vacuum): from 78 s (28 atoms, 25 k-points, 4 steps) to 3.7 min (28 atoms, 25 k-points, 5 steps) on 16 vCPUs, summing to 13 min.", "r²SCAN+rVV10 single point, 10 runs: from 70 s (14 atoms, 490 k-points) to 4.9 min (56 atoms, 28 k-points, cell with vacuum) on 16 vCPUs, summing to 23 min.", "r²SCAN+rVV10 single point with band energies, 2 runs (28 atoms, 49 k-points, bands at 20 k-points, cell with vacuum): 96 s to 3.2 min each on 16 vCPUs.", "Together these used 13 vCPU-hours.", "These runs were for 6 cuts of its faces together."]}}